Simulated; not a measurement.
{"formula": "C4H4N2NiO10V4", "space_group": "Cmcm", "property": "relaxed structure and formation energy", "method": {"name": "r²SCAN+rVV10", "program": "dft", "known_error": "On molecular and organic crystals with hydrogen in our tests, none with a Hubbard U, it put 14 formation energies 0.1 eV per atom below their measured enthalpies, and made volumes 5% too small, on average. Its competing phases and elements may have used any of our builds. Put on one zero, their energies agreed within 0.13 meV per atom in nine of ten, but about one magnetic run in fifty ended in another state."}, "notes": ["The hull is built from a list of measured and predicted phases of these elements, in the same method. Most of those were relaxed by a learned potential and then loosely by DFT, which in a few left the potential's cell as it was.", "In our tests the cohesive energies of 22 transition metals missed by 0.4 eV per atom on average, and a compound carries its elements' errors in proportion.", "An organic compound can lie far above the hull and still keep, since its bonds change only over high barriers.", "The groups are judged by their atoms' distances, and leave out bonds to metals.", "A label such as C1 counts that element's sites, in the structure's order.", "Our list of phases has no other structure of this formula, so none was compared.", "Without a U, the gap in r²SCAN+rVV10 of a compound with moments on an open d shell can be several times too narrow.", "r²SCAN+rVV10 can choose the wrong magnetic order, or give one to a crystal that really has none."], "structure": {"cell": {"a": 14.051, "b": 6.81, "c": 11.488}, "sites": [["Ni", "4c", 0, 0.1926, 0.25], ["V", "16h", 0.2102, 0.1378, 0.1052], ["C", "8f", 0, 0.2062, 0.6503], ["C", "8f", 0, 0.4093, 0.651], ["O", "8g", 0.245, 0.6154, 0.25], ["O", "16h", 0.0981, 0.1928, 0.1242], ["O", "16h", 0.2208, 0.1322, 0.5693], ["N", "4c", 0, 0.4901, 0.25], ["N", "4c", 0, 0.8942, 0.25], ["H", "8f", 0, 0.1246, 0.5695], ["H", "8f", 0, 0.4957, 0.5727]], "relaxed_in": "r²SCAN+rVV10", "before_relaxation": {"source": "a measured one from the Crystallography Open Database", "space_group": "Cmcm", "cell": {"a": 14.237, "b": 6.901, "c": 11.51}, "sites": [["Ni", "4c", 0, 0.1839, 0.25], ["V", "16h", 0.2112, 0.1365, 0.1038], ["C", "8f", 0, 0.2157, 0.6516], ["C", "8f", 0, 0.4164, 0.6532], ["O", "8g", 0.2425, 0.6157, 0.25], ["O", "16h", 0.0997, 0.1842, 0.1239], ["O", "16h", 0.2237, 0.131, 0.57], ["N", "4c", 0, 0.4822, 0.25], ["N", "4c", 0, 0.8848, 0.25], ["H", "8f", 0, 0.1557, 0.5801], ["H", "8f", 0, 0.4801, 0.5835]]}}, "values": {"formation_energy_eV_per_atom": -1.463, "energy_above_hull_meV_per_atom": 118, "cohesive_energy_eV_per_atom": 5.58, "band_gap_eV": 0.79, "gap_is_direct": false, "least_direct_gap_eV": 0.89, "density_g_per_cm3": 3.04, "volume_Å3_per_atom": 10.99, "magnetic_order": "ferromagnetic", "kind_of_order_is_decided_in_this_method": true, "net_moment_μB_per_formula_unit": 4.0, "covalent_groups_of_non_metals_per_formula_unit": {"C4H4N2": 1}, "dimensions_of_bonding": 3, "is_polar": false, "nearest_neighbours_Å": {"C–H": 1.08, "C–N": 1.33, "V–O": 1.63, "Ni–O": 2.0}, "neighbours": {"Ni": "4 O at 2.00 Å and 2 N at 2.03 Å [NiO₄N₂ octahedron]", "V": "5 O at 1.63 to 2.01 Å [distorted VO₅ square pyramid]", "C1 and C2": "1 H at 1.08 Å, 1 N at 1.33 Å and 1 C at 1.38 Å (N–C–C 120 to 121°)", "O1": "2 V at 1.79 Å (137° apart)", "O2": "1 V at 1.63 Å and 1 Ni at 2.00 Å (V–O–Ni 140°)", "O3": "3 V (2 at 1.89 and 1 at 2.01 Å)", "N1 and N2": "2 C at 1.33 Å (118° apart) and 1 Ni at 2.03 Å", "H1 and H2": "1 C at 1.08 Å"}, "shortest_distances_of_other_pairs_Å": {"V–V": 3.06, "Ni–V": 3.41}, "lowest_mixture_of_other_formulas": [{"formula": "V3O5(OH)", "space_group": "P2_1/c", "share_of_atoms": 0.457, "formation_energy_eV_per_atom": -2.485, "structure_is_by_analogy": true}, {"formula": "C3H6N6", "space_group": "P2_1/c", "share_of_atoms": 0.157, "formation_energy_eV_per_atom": -0.23}, {"formula": "Ni3V2O8", "space_group": "Cmce", "share_of_atoms": 0.149, "formation_energy_eV_per_atom": -2.007, "structure_is_from": "the Materials Project"}, {"formula": "C", "share_of_atoms": 0.114}, {"formula": "NH4CH2O2N", "space_group": "Ibam", "share_of_atoms": 0.094, "formation_energy_eV_per_atom": -0.731, "structure_is_from": "the Materials Project"}, {"formula": "NiCO3", "space_group": "R-3c", "share_of_atoms": 0.029, "formation_energy_eV_per_atom": -1.456, "structure_is_from": "the Materials Project"}], "energy_above_that_mixture_meV_per_atom": 118}, "measured": ["Measured at an unlisted temperature: a = 14.237 Å, b = 6.901 Å and c = 11.510 Å (Yan et al., Inorganic Chemistry, 2006; COD 4332498). The relaxed volume is 2.8% smaller. In the measured cell, the relaxed fractional coordinates put every atom but H within 0.07 Å of its measured place, and every H within 0.25 Å. A measured place of H is often rough, above all where it was found with X-rays, which hardly see H and put it too near the atom that it is bonded to.", "Measured: volume 11.31 Å³/atom (273 K, diffraction)."], "notes_on_the_results": {"notes": ["DFT reaches this structure both by itself and after a learned potential has taken the relaxation's first steps. No distortion of lower symmetry was looked for, except any that an order of spins or orbitals brings, so the crystal may be unstable against one.", "Through its 4 O and 2 N, Ni shares corners with 4 V. Through its 5 O, V shares edges with 2 V, and corners with 1 Ni and 3 V (V–O–V 137 to 143°). That count leaves out C.", "The formation energy is relative to ferromagnetic fcc Ni, bcc V, graphite, O₂ molecules, N₂ molecules and H₂ molecules.", "The relaxed crystal is itself among the listed phases, and the Materials Project or the COD lists a sample in its space group.", "The band gap is indirect, from the zone-boundary point k = (1, 0, 0.5) to a point near k = (0, 0.5, 0). Both edges of the gap belong to the majority spin. The least direct gap within one spin lies at a point near k = (0, 0.21, 0). Here k is in the reciprocal axes of the conventional cell."]}, "run_times": {"relaxation_and_ground_state": ["The learned potential PET-OMat, first guess at the structure, which DFT may not use (50 atoms): 13 s on 4 vCPUs (AMD EPYC).", "r²SCAN+rVV10 single point, 27 runs: from 10 s (50 atoms, 24 k-points, light settings) to 64 s (100 atoms, 48 k-points, spin-polarised) on 16 vCPUs (AMD EPYC), summing to 11 min.", "r²SCAN+rVV10 relaxation, 2 runs (50 atoms, spin-polarised, 8 steps): 44 s (16 k-points) and 60 s (48 k-points) on 16 vCPUs (AMD EPYC).", "r²SCAN+rVV10 single point with band energies, 3 runs (50 atoms, 96 k-points, spin-polarised): from 56 s (bands at 29 k-points) to 71 s (bands at 64 k-points) on 16 vCPUs (AMD EPYC), summing to 3.1 min.", "Together these used 4.2 vCPU-hours."]}}